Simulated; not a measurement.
{"formula": "Ir2NbSi", "space_group": "Cmcm", "property": "optical response and colour of a metal", "method": {"name": "r²SCAN", "program": "dft", "known_error": "In our tests on 21 metals, its reflectance near 633 nm missed the measured one by 4 percentage points in the median, but by 19 to 28 in copper, TiN and AuAl₂, and in an earlier test by 38 in VN."}, "notes": ["The spectrum is that of independent particles, without local fields or spin–orbit coupling. The free electrons' damping isn't calculated, but taken as 0.1 eV. The transitions between bands are smeared by 0.1 eV, and their lifetimes, which would smooth peaks and dips, are left out.", "A reflectance is a flat surface's at normal incidence, and the colour is that of its mirror reflection in daylight. They and ε are means over polarisations. The film is free-standing and has that mean ε, and the sunlight is AM1.5G. The sphere is far smaller than the wavelength, and a value for a range is a mean over photon energy. The dip is the lowest clear local minimum from 390 to 750 nm, and its place is only rough.", "The lowest plasmon is taken as the first energy at which ε₁ rises through zero with an ε₂ under 2, or under 5 if that zero is sharp. The strongest peak of energy loss can lie far higher. Over 8 eV ε₁ often grazes zero, so the plasmon can be many eV wide, and another zero could have counted. Its energy hasn't been tested against measurement."], "structure": {"cell": {"a": 3.72, "b": 9.355, "c": 6.788}, "sites": [["Ir", "8f", 0, 0.1378, 0.0438], ["Nb", "4c", 0, 0.4418, 0.25], ["Si", "4c", 0, 0.7232, 0.25]], "relaxed_in": "r²SCAN", "starting_structure": "a calculated one from the Alexandria database"}, "values": {"unscreened_plasma_energy_of_free_electrons_eV": 3.8, "least_unscreened_plasma_energy_over_polarisations_eV": 2.99, "polarisation_of_plasmon_and_onset": "along a", "lowest_plasmon_eV": 23.03, "interband_onset_eV": null, "reflectance_percent": {"450 nm": 54, "550 nm": 56, "633 nm": 58, "650 nm": 58}, "permittivity_at_633_nm": {"ε1": 8.3, "ε2": 32}, "dip_in_reflectance": {"wavelength_nm": 430, "reflectance_percent": 53}, "interband_ε2": {"0.5 eV": 18, "0.75 eV": 22, "1 eV": 28, "1.25 eV": 26, "1.5 eV": 30, "2 eV": 31, "3 eV": 24, "5 eV": 10}, "colour_CIELAB": {"L*": 80, "a*": 1, "b*": 2, "C*": 2}, "sunlight_absorbed_by_an_opaque_piece_percent": 44, "daylight_through_a_10_nm_film_percent": 15, "width_of_hyperbolic_range_eV": 0.01, "absorption_of_a_small_sphere_in_water_um2_per_um3": {"400 to 700 nm": 9.1, "700 to 1350 nm": 3.0}, "mean_interband_ε2_from_800_to_2500_nm": 25}, "ground_state": {"method": "r²SCAN", "program": "dft", "energy_above_hull_meV_per_atom": 67, "magnetic_order": "none"}, "notes_on_the_results": {"notes": ["The free electrons' plasma energy is 3.80 eV (4.8 along a, 3.0 along b and 3.3 along c). The plasmon is given for light polarised along a, where the crystal conducts best. That polarisation's ε₁ first rises through zero at 0.86 eV, but with an ε₂ of 19 that is too damped to count as a plasmon. The lowest zero that is sharp, or has little loss, is the plasmon at 23.03 eV.", "Up to 8 eV, the mean ε₂ of the transitions between bands has a local peak of 37 at 1.7 eV. For light polarised along a, the ε₂ of the transitions between bands is already over 1 at 0.3 eV, the lowest energy that is looked at, so no onset is given. A clear window, in which it stays under 1 just above the plasmon, is looked for only where the plasmon lies under 5 eV.", "At 633 nm, depending on the polarisation, it reflects 59% along a, 55% along b and 59% along c, a contrast of 4 points.", "The absorption of a small sphere of it in water has no strong, clear peak between 0.5 and 5 eV, but rises to 51 μm² per μm³ by 5 eV. The sphere's plasmon needs ε₁ near −3.5 and a small ε₂.", "From 7.25 eV to 8 eV, the highest that is looked at, ε₁ is negative for one polarisation and positive for another, and that is the widest of several such stretches. But to count as hyperbolic it has to be larger in size than ε₂ in both, and no such range is 0.05 eV wide. Within that stretch it comes nearest at 7.99 eV, where ε is 0.09 + 6.6i along a, 0.51 + 6.9i along b and −1.3 + 7.4i along c."]}, "run_times": {"this_property": ["r²SCAN single point with independent-particle optics (8 atoms, 540 k-points, 270-point k-mesh for the optics, 119 bands, k·p interpolation between the k-points): 95 s on 4 vCPUs (AMD EPYC)."]}}